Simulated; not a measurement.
{"formula": "FrK4F5", "space_group": "C2/m", "property": "electric field gradients and quadrupole couplings", "method": {"name": "r²SCAN", "program": "dft", "known_error": "In our tests on 74 crystals, 83 quadrupole couplings of various elements lay typically 10% from the measured ones, and within 25% four times in five, though small ones can be far off."}, "notes": ["The gradients are for atoms at rest. Vzz is the tensor's principal value of largest size. A coupling is the size of eQVzz/h, for the isotope's tabulated quadrupole moment Q (Stone, IAEA, INDC(NDS)-0833, 2021). A site's number counts its element's sites in the structure's order.", "We haven't compared a gradient at Fr with measurement, so the known error doesn't cover it.", "The values leave out spin–orbit coupling.", "The remaining notes are on the crystal's structure and ground state.", "Nearly all the compounds of Fr from which the hull is built are copies of like elements' compounds, so a missing competing phase is likelier than usual.", "The gap of a halide in r²SCAN is typically 25 to 35% too narrow, by our tests.", "With spin–orbit coupling a gap in r²SCAN is usually too narrow, so it needn't be nearer the real one than the gap without."], "caution": "Some of these results are doubtful; see the notes after them.", "structure": {"cell": {"a": 12.834, "b": 3.895, "c": 9.562, "beta": 119.22}, "sites": [["Fr", "2a", 0, 0, 0], ["K", "4i", 0.2, 0, 0.7882], ["K", "4i", 0.4021, 0, 0.5948], ["F", "2c", 0, 0, 0.5], ["F", "4i", 0.2077, 0, 0.3209], ["F", "4i", 0.3863, 0, 0.1191]], "relaxed_in": "r²SCAN", "starting_structure": "a guess, made by putting other elements into another crystal's structure, with its cell estimated from like compounds, by learned potentials and a fit to DFT's volumes"}, "values": {"sites": {"Fr": {"Vzz_1e21_V_per_m2": 15.8, "asymmetry": 0.78}, "K1": {"Vzz_1e21_V_per_m2": 1.68, "asymmetry": 0.57, "Vzz_axis": "at 74° to its shortest bond (to F)", "isotope": "39K", "quadrupole_coupling_size_MHz": 2.46, "highest_NQR_line_MHz": 1.29}, "K2": {"Vzz_1e21_V_per_m2": 1.11, "asymmetry": 1.0, "isotope": "39K", "quadrupole_coupling_size_MHz": 1.62, "highest_NQR_line_MHz": 0.935}, "F1": {"Vzz_1e21_V_per_m2": -0.066, "asymmetry": 0.01}, "F2": {"Vzz_1e21_V_per_m2": -1.03, "asymmetry": 0.43}, "F3": {"Vzz_1e21_V_per_m2": 1.07, "asymmetry": 0.25}}}, "ground_state": {"method": "r²SCAN", "program": "dft", "energy_above_hull_meV_per_atom": 29, "magnetic_order": "none"}, "notes_on_the_results": {"notes": ["Where the asymmetry is near 1, Vzz's sign and axis say little."]}, "run_times": {"this_property": ["r²SCAN single point with electric field gradients (10 atoms, 200 k-points): 21 s on 4 vCPUs (Intel Xeon)."]}}